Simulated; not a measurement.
{"formula": "MgWO4", "space_group": "P2/c", "property": "band gap's change with temperature", "method": {"name": "the non-adiabatic theory of Allen, Heine and Cardona, with r²SCAN's electrons and harmonic phonons from displaced atoms in a supercell", "program": "VASP 6.6.1, with our DFT code for the Born charges, the electronic permittivity and the expansion's effect on the gap; UPET 0.3.1 for the learned potentials; phonopy 4.13.0 to test the phonons; and our own scripts for the force constants, the longest polar waves, Fröhlich's estimate and the expansion", "known_error": "In our tests on tetrahedral group IV, III–V and II–VI semiconductors, 12 slopes near 300 K were typically 12% off measurement, mostly too gentle, and 15 zero-point shifts 40% off (most against the values in Miglio et al., arXiv:2011.12765), mostly too large in size, but other crystals may err far more: in LiH the method missed nearly all of the gap's measured fall from 0 to 300 K."}, "notes": ["The thermal expansion is by the quasi-harmonic approximation to first order, in the learned potential PET-OMAD, on a structure that the potential relaxed and DFT didn't. Its strains are put on the cell that is given, and DFT gives their effect on the gap.", "Such potentials' expansions are typically 10 to 20% off measurement, and sometimes far more, and they often err on which axis expands more.", "The phonons were calculated in one supercell, of 48 atoms and with one wave vector for its electrons, and interpolated to a mesh of 16×16×16, with a correction for longer polar waves.", "A broadening of the levels by 20 meV leaves the polar phonons' part of the slope unsure by about 20%, and usually too steep.", "With W, spin–orbit coupling can change an edge and its shift.", "Each shift, and each change of the cell, is from the static crystal, whose atoms are at rest. A band edge's shift is positive upward in energy. The edges' wave vectors are the ground state's, and a real or warm crystal may order its valleys otherwise. Excitons, spin–orbit coupling and the phonons' anharmonicity are left out.", "Fröhlich's binding, αħω, is what the field of the polar phonons alone would give a carrier at its band edge, and is only for comparison. Its mass is the square of the mean of √m over directions and over the edge's bands, a polar phonon's energy from the edge.", "A band edge's k is in the reciprocal vectors of the cell that is given.", "The remaining notes are on the crystal's structure and ground state.", "In a wide-gap oxide of Ti, V, Nb, Ta, Mo or W, the gap in r²SCAN is typically 0 to 15% below the measured edge of absorption, by our tests."], "caution": "Some of these results are doubtful; see the notes after them.", "structure": {"cell": {"a": 4.685, "b": 5.687, "c": 4.923, "beta": 90.5}, "sites": [["Mg", "2e", 0, 0.1712, 0.25], ["W", "2f", 0.5, 0.6827, 0.25], ["O", "4g", 0.243, 0.1229, 0.5995], ["O", "4g", 0.284, 0.3925, 0.0634]], "relaxed_in": "r²SCAN", "starting_structure": "a measured one from the Crystallography Open Database"}, "values": {"slope_at_300_K_meV_per_K": null, "zero_point_shift_meV": null, "shift_at_300_K_meV": null}, "ground_state": {"method": "r²SCAN", "program": "our DFT code", "energy_above_hull_meV_per_atom": 0, "band_gap_eV": 3.8, "band_gap_with_spin_orbit_eV": 3.78, "magnetic_order": "none"}, "notes_on_the_results": {"notes": ["No value is given.", "In r²SCAN a phonon branch is imaginary or nearly so between the wave vectors that were calculated.", "Either the crystal is close to a distortion or the interpolation fails, and harmonic averages can't be trusted.", "The run's numbers follow all the same, and may be far off.", "Relaxed again for the vibrations, in the same cell, the atoms move by up to 0.01 Å.", "At a fixed lattice, zero-point motion moves the valence edge (at the zone-boundary point k = (0.5, 0, 0)) by +348 meV and the conduction edge (at the zone-boundary point k = (0, 0.5, 0)) by −279, and so the gap by −627.", "At 300 K these are +426, −308 and −734 meV.", "For comparison, the long-range field of polar phonons alone would bind a hole by 376 meV (α = 4.7, with ⟨√m⟩² = 4.6 electron masses), and an electron by 293 meV (α = 3.7, with ⟨√m⟩² = 2.8 electron masses).", "That is Fröhlich's αħω, with ε∞ = 4.1, ε₀ = 13.0 and a mean polar phonon of 80 meV.", "The phonons' mean energy is 51 meV.", "The atoms' root mean square displacements along one axis at 0 and 300 K are, in pm: O 5.3 and 8.1; Mg 5.1 and 8.2; W 2.8 and 7.1.", "The expansion changes the volume by +0.79% at 0 K and +1.14% at 300 K, by which temperature it has changed a by +0.19%, b by +0.45% and c by +0.58%.", "That would move the gap by −9 meV at 0 K and −38 meV at 300 K, with a slope of −0.112 meV/K.", "A check by a second learned potential gave no usable result.", "At a fixed lattice, the gap changes by −0.689 meV/K near 300 K.", "With that expansion, which is itself unsure, the gap's shifts at 0 and 300 K would be −637 and −772 meV, with a slope of −0.801 meV/K.", "None of these shifts is settled.", "Halving that mesh moves the shifts at 0 and 300 K by 2 and 0 meV, and the slope by 0.01 meV/K.", "Some phonons come out imaginary or next to zero from the interpolation, and the imaginary ones are left out.", "In VASP's runs for the vibrations, the gap between the wave vectors of the ground state's edges is 3.74 eV before any shift.", "The remaining notes are on the crystal's structure and ground state.", "Only estimates put some other structures of this formula higher, so one may still be lower. They rest partly on a stored DFT result in our DFT code's r²SCAN, and partly on a structure that a learned potential relaxed, and DFT didn't."]}, "run_times": {"this_property": ["Our DFT code, r²SCAN single point, 5 runs (12 atoms): from 11 s (300 k-points) to 15 s (72 k-points) on 4 vCPUs (Intel Xeon), summing to 62 s.", "Our DFT code, r²SCAN DFPT permittivity and Born charges with their ground state (12 atoms, 72 k-points, 288-point k-mesh for the field's response in a reduced basis): 76 s on 16 vCPUs (Intel Xeon).", "The learned potential PET-OMAD, relaxation, and quasi-harmonic phonons in supercells (12-atom unit cell): 2.9 min on 4 vCPUs (AMD EPYC).", "Our DFT code, r²SCAN single point with band energies, 7 runs (12 atoms, 72 k-points): from 8 s (bands at 10 k-points) to 12 s (bands at 27 k-points) on 4 vCPUs (Intel Xeon), summing to 69 s.", "The learned potential PET-MAD, relaxation, and quasi-harmonic phonons in supercells (12-atom unit cell): 5.7 min on 4 vCPUs (AMD EPYC).", "The learned potential PET-OMat, relaxation, and quasi-harmonic phonons in supercells (12-atom unit cell): 5.0 min on 4 vCPUs (AMD EPYC)."]}}